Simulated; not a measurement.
{"formula": "CaMgAg2Sb2", "space_group": "Pm", "property": "plasma frequency and Fermi velocity", "method": {"name": "r²SCAN", "program": "The DFT code and BoltzTraP2 26.3.1", "known_error": "In our tests on 28 metals, its plasma frequencies missed the measured ones by 13% in the median and were mostly too high, most of all in the magnets Fe and FeSn, at 1.7 and 2.6 times the measured."}, "notes": ["BoltzTraP2 interpolated the bands from 1974 irreducible k-points. The sums over the Fermi surface are at 300 K, without spin–orbit coupling. The plasma frequency is Drude's, unscreened. All electrons are taken to have one mean free path λ, which isn't calculated. Correlations that make electrons heavier are left out."], "caution": "Some of these results are doubtful; see the notes after them.", "values": {"plasma_frequency_eV": 0.75, "rms_fermi_velocity_1e5_m_per_s": 3.77, "resistivity_times_mean_free_path_1e-16_ohm_m2": 339, "lowest_plasma_frequency_eV": 0.71, "highest_plasma_frequency_eV": 0.79, "resistivity_times_mean_free_path_along_best_axis_1e-16_ohm_m2": 314, "resistivity_times_mean_free_path_along_worst_axis_1e-16_ohm_m2": 366}, "structure": {"cell": {"a": 9.421, "b": 4.707, "c": 14.114, "beta": 109.26}, "sites": [["Ca", "1a", 0, 0, 0], ["Ca", "1a", 0.2507, 0, 0.4962], ["Ca", "1a", 0.5054, 0, 0.9963], ["Ca", "1b", 0.1254, 0.5, 0.7397], ["Mg", "1a", 0.7432, 0, 0.4913], ["Mg", "1b", 0.3741, 0.5, 0.244], ["Mg", "1b", 0.6507, 0.5, 0.751], ["Mg", "1b", 0.8795, 0.5, 0.2547], ["Ag", "1a", 0.1882, 0, 0.8722], ["Ag", "1a", 0.4412, 0, 0.3627], ["Ag", "1a", 0.6873, 0, 0.8607], ["Ag", "1a", 0.9272, 0, 0.3708], ["Ag", "1b", 0.0658, 0.5, 0.1349], ["Ag", "1b", 0.3493, 0.5, 0.6307], ["Ag", "1b", 0.5729, 0.5, 0.1317], ["Ag", "1b", 0.8006, 0.5, 0.6084], ["Sb", "1a", 0.1248, 0, 0.2507], ["Sb", "1a", 0.3801, 0, 0.7462], ["Sb", "1a", 0.6286, 0, 0.2463], ["Sb", "1a", 0.8725, 0, 0.7381], ["Sb", "1b", 0.2531, 0.5, 0.0014], ["Sb", "1b", 0.5003, 0.5, 0.4872], ["Sb", "1b", 0.7529, 0.5, 0.9955], ["Sb", "1b", 1, 0.5, 0.4938]], "relaxed_in": "r²SCAN", "starting_structure": "a calculated one from the Open Quantum Materials Database"}, "ground_state": {"method": "r²SCAN", "program": "dft", "energy_above_hull_meV_per_atom": 76, "magnetic_order": "none"}, "notes_on_the_results": {"notes": ["The plasma frequency is 0.79 eV at 2° from the normal to the ab plane, 0.74 at 2° from a and 0.71 along b, with a root mean square of 0.75. On their own k-mesh, these sums have 0.037 states per eV and atom at the Fermi level.", "The resistivity times λ is 314 × 10⁻¹⁶ Ω m² at 5° from the normal to the ab plane, 342 at 5° from a and 366 along b, with a harmonic mean of 339.", "In this method it has few carriers, whose number rests on a slight overlap of the bands, so these figures are only rough."]}, "run_times": {"this_property": ["r²SCAN single point with band energies, 11 runs (24 atoms, 72 k-points): from 46 s (bands at 42 k-points) to 9.4 min (bands at 658 k-points) on 16 vCPUs, summing to 58 min.", "BoltzTraP2, band interpolation and Boltzmann transport, 5 runs (24 atoms, 4 bands): from 2 s (42 irreducible k-points) to 21 s (1,974 irreducible k-points) on 4 vCPUs (AMD EPYC), summing to 30 s.", "Together these used 15 vCPU-hours."]}}